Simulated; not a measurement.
{"formula": "Ba2Pt3Ga", "space_group": "Pmm2", "property": "Bader charges", "method": {"name": "r²SCAN, with Bader's analysis of the density", "program": "our DFT code", "known_error": "In our tests on over 100 crystals, our DFT code's and VASP's mean charges of an element differed by 0.01 e in the median, and by about 0.3 e at most, in perchlorates, where our DFT code's match a calculation with all the electrons."}, "notes": ["Sites are numbered by element in the order of the structure's list, and are given only where an element's atoms differ by 0.05 e or more.", "A Bader charge is not an oxidation state: in a salt it's usually smaller, and in an alloy it also counts how the atoms share the space.", "Our own script averages the atoms' charges, and gives any maximum of the density on a bond between two like atoms of a non-metal or metalloid to those atoms.", "Electrons between the atoms, as in an electride, count as an atom's unless the density has a maximum there.", "The values leave out spin–orbit coupling."], "structure": {"cell": {"a": 4.29, "b": 4.61, "c": 7.945}, "sites": [["Ba", "1a", 0, 0, 0], ["Ba", "1c", 0.5, 0, 0.4615], ["Pt", "1b", 0, 0.5, 0.3243], ["Pt", "1b", 0, 0.5, 0.6532], ["Pt", "1d", 0.5, 0.5, 0.1193], ["Ga", "1d", 0.5, 0.5, 0.8123]], "relaxed_in": "r²SCAN", "starting_structure": "a calculated one from the Alexandria database"}, "values": {"mean_charges_e": {"Ba": 1.32, "Pt": -0.99, "Ga": 0.31}, "charges_of_unlike_sites_e": {"Pt1": -0.85, "Pt2": -1.11, "Pt3": -1.0}, "mean_basin_volumes_Å3": {"Ba": 25.9, "Pt": 28.5, "Ga": 19.9}}, "ground_state": {"method": "r²SCAN", "program": "our DFT code", "energy_above_hull_meV_per_atom": 75, "magnetic_order": "none"}, "run_times": {"this_property": ["Our DFT code, r²SCAN single point with Bader charges (6 atoms, 576 k-points): 35 s on 4 vCPUs (AMD EPYC)."]}}